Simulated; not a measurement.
{"formula": "Ni3Pb2S2", "space_group": "R-3m", "property": "plasma frequency and Fermi velocity", "method": {"name": "r²SCAN", "program": "The DFT code and BoltzTraP2 26.3.1", "known_error": "In our tests on 28 metals, its plasma frequencies missed the measured ones by 13% in the median and were mostly too high, most of all in the magnets Fe and FeSn, at 1.7 and 2.6 times the measured."}, "notes": ["BoltzTraP2 interpolated the bands from 3281 irreducible k-points. The sums over the Fermi surface are at 300 K, without spin–orbit coupling. The plasma frequency is Drude's, unscreened. All electrons are taken to have one mean free path λ, which isn't calculated. Correlations that make electrons heavier are left out."], "caution": "The crystal's structure or ground state is in some doubt; see the notes after the results.", "values": {"plasma_frequency_eV": 2.07, "rms_fermi_velocity_1e5_m_per_s": 2.38, "resistivity_times_mean_free_path_1e-16_ohm_m2": 34.4, "lowest_plasma_frequency_eV": 1.93, "highest_plasma_frequency_eV": 2.13, "resistivity_times_mean_free_path_along_best_axis_1e-16_ohm_m2": 31.7, "resistivity_times_mean_free_path_along_worst_axis_1e-16_ohm_m2": 41.8}, "structure": {"cell": {"a": 5.635, "c": 13.581}, "sites": [["Ni", "9d", 0.5, 0, 0.5], ["Pb", "3a", 0, 0, 0], ["Pb", "3b", 0, 0, 0.5], ["S", "6c", 0, 0, 0.2721]], "relaxed_in": "r²SCAN", "starting_structure": "a measured one from the Crystallography Open Database"}, "ground_state": {"method": "r²SCAN", "program": "dft", "energy_above_hull_meV_per_atom": 4, "magnetic_order": "none"}, "notes_on_the_results": {"notes": ["The plasma frequency is 2.13 eV in the ab plane and 1.93 along c, with a root mean square of 2.07. On their own k-mesh, these sums have 0.51 states per eV and atom at the Fermi level.", "The resistivity times λ is 31.7 × 10⁻¹⁶ Ω m² in the ab plane and 41.8 along c, with a harmonic mean of 34.4.", "The remaining notes are on the crystal's structure and ground state.", "Learned potentials relaxed some other structures of this formula and put them higher, and DFT didn't calculate them, so one may still be lower."]}, "run_times": {"this_property": ["r²SCAN single point with band energies, 2 runs (7 atoms, 7×7×7 k-mesh): 11 s (bands at 77 k-points) and 15 s (bands at 189 k-points) on 4 vCPUs (AMD EPYC).", "r²SCAN single point with band energies, 8 runs (7 atoms, 7×7×7 k-mesh): from 8 s (bands at 320 k-points) to 32 s (bands at 1,641 k-points) on 16 vCPUs (AMD EPYC), summing to 2.1 min.", "BoltzTraP2, band interpolation and Boltzmann transport, 4 runs (7 atoms, 6 bands): from 5 s (77 irreducible k-points) to 10 s (1,156 irreducible k-points) on 4 vCPUs (AMD EPYC), summing to 28 s.", "BoltzTraP2, band interpolation and Boltzmann transport (7 atoms, 6 bands, 3,281 irreducible k-points): 50 s on 32 vCPUs (AMD EPYC).", "Together these used 64 vCPU-minutes."]}}